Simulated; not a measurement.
{"material": "amorphous Si₁₄S₅₆Te₃₀", "family": "infrared chalcogenide glasses", "design": {"base": "S", "second": "Te", "second_percent": 30, "third": "Si", "third_percent": 14, "fourth": null, "fourth_percent": 0}, "nominal_atomic_percent": {"S": 56.0, "Si": 14.0, "Te": 30.0}, "method": "One cell of this glass, which learned potentials quenched from the melt and DFT then relaxed. One cell's values scatter about the glass's. The melts were cooled under a load, which was chosen to bring six trial glasses near their measured densities. So fast a quench leaves more disorder than a real glass has, and the composition may really crystallise or unmix. VASP then calculated the cells in r²SCAN+rVV10 at one k-point, without spin. A cell counts as relaxed if no force is over 0.15 eV/Å. A learned potential proposes how the ions follow a strain or a field, and directions in which it slides are pinned. That can leave one cell's modulus a fifth too high. The moduli are Voigt's averages, an upper bound. Neighbours are counted within 0.4 Å of the sum of their covalent radii but not across four-membered rings, and their means are over the atoms. The mean bond length averages each kind of bond's median. The formation energy is from the elements' crystals and molecules, whose runs had their own cutoff and k-meshes, with no correction. The electrons' responses are plain r²SCAN's. The spectrum is of independent electrons on a finer mesh, with the empty bands raised by HSE06's shift. Tauc's line is fitted where α is 100,000 to 400,000 per cm. The index is at 1550 nm, from that spectrum alone. The index leaves out the defects' absorption, below the Tauc gap or under 0.25 eV in r²SCAN. A nearly gapless cell's index can be a fifth from the others'.", "check_against_measurements": {"summary": "Against measurements on chalcogenide films and glasses, this method's mean error, and its root-mean-square error in a change, were: density 3% low and 4% (32 cases, and 1 with no value); Young's modulus 14% low and 20% (32 cases); index 7% high and 11% (18 cases); dielectric constant κ 4% high and 24% (8 cases, and 2 with no value); Tauc gap 22% low and 29% (27 cases). Over amorphous materials of all sorts, they were 1% high and 2% for 50 bond lengths, and 1% high and 13% for 53 coordination numbers. Between like materials the Tauc gap did no better than predicting no change. There were too few cases to judge dielectric constant κ. No formation energy or thermal conductivity was compared.", "properties": {"density": {"bar": "met", "least_change_taken_as_resolved": "10%"}, "Young's modulus": {"bar": "missed, with an error in a change of 20%, against a bar of 13% and 44% for predicting no change", "least_change_taken_as_resolved": "22%"}, "refractive index": {"bar": "missed, with an error in a change of 11%, against a bar of 3.5% and 22% for predicting no change", "least_change_taken_as_resolved": "13%"}, "mean bond length": {"bar": "missed, with an error in a change of 2.7% among films, against a bar of 2% and 22% for predicting no change", "least_change_taken_as_resolved": "4%"}, "mean coordination number": {"bar": "missed, with an error in a change of 13% (15% among films), against a bar of 10% and 69% for predicting no change", "least_change_taken_as_resolved": "17%"}}, "failed": {"Tauc gap, between like materials": "an error in a change of 29%, against a bar of 9% and 24% for predicting no change"}}, "atoms_in_the_cell": {"S": 56, "Si": 14, "Te": 30}, "density_g_per_cm3": 3.27, "mean_coordination": 2.38, "mean_bond_length_angstrom": 2.34, "formation_energy_ev_per_atom": -0.181, "failures": ["It gave no elastic constants. The learned potential, which proposes the ions' moves, kept sliding into other minima."], "structure_from_the_learned_potential": {"cubic_cell_side_angstrom": 14.479, "positions_angstrom": {"S": [[12.236, 0.438, 4.241], [10.185, 4.788, 0.704], [8.018, 2.851, 13.192], [2.426, 9.508, 0.0], [1.573, 0.144, 7.666], [6.01, 10.074, 3.134], [1.751, 5.149, 5.113], [1.069, 12.629, 7.45], [11.305, 5.198, 13.53], [13.78, 5.987, 8.592], [6.385, 2.896, 5.319], [3.015, 13.124, 11.163], [2.545, 5.535, 10.168], [7.095, 6.336, 14.175], [0.341, 0.8, 12.511], [10.161, 6.568, 12.448], [7.815, 8.344, 11.242], [5.857, 0.033, 13.937], [10.964, 1.622, 8.007], [10.738, 4.455, 9.849], [10.207, 5.734, 5.172], [12.086, 5.443, 5.99], [1.718, 2.464, 0.468], [0.971, 7.388, 2.637], [8.068, 0.071, 9.17], [11.645, 2.101, 13.812], [8.798, 5.27, 6.548], [11.511, 13.5, 12.62], [13.667, 8.024, 14.439], [7.012, 11.788, 3.293], [1.566, 8.339, 8.097], [2.275, 13.215, 0.384], [6.112, 5.146, 11.323], [5.716, 11.026, 10.233], [6.434, 14.341, 11.944], [13.822, 4.606, 1.167], [6.703, 10.697, 13.658], [0.058, 11.748, 13.021], [10.115, 14.113, 1.293], [0.686, 0.794, 9.421], [4.777, 8.301, 12.363], [6.514, 1.192, 8.491], [0.173, 10.797, 1.934], [8.647, 10.28, 5.821], [5.089, 3.512, 14.416], [12.113, 6.934, 2.967], [4.901, 14.401, 8.796], [0.067, 4.199, 12.224], [11.36, 8.4, 7.44], [0.534, 7.713, 11.418], [11.833, 8.956, 5.581], [7.182, 1.585, 2.026], [13.573, 14.15, 1.0], [12.96, 4.03, 4.75], [2.338, 5.831, 13.875], [3.52, 1.874, 11.398]], "Si": [[1.93, 0.472, 11.141], [1.421, 5.847, 11.956], [11.742, 0.119, 14.458], [6.621, 4.454, 13.275], [6.471, 7.038, 12.242], [0.736, 8.895, 1.172], [6.258, 9.772, 11.784], [4.584, 0.087, 10.893], [13.698, 6.671, 1.595], [1.339, 11.317, 0.211], [6.583, 1.966, 0.043], [0.981, 6.871, 9.478], [0.416, 13.676, 13.881], [0.908, 4.225, 14.182]], "Te": [[10.649, 10.393, 14.229], [7.946, 12.624, 7.569], [14.041, 2.233, 6.01], [4.908, 6.599, 3.719], [12.835, 11.196, 5.645], [8.829, 14.158, 5.278], [1.852, 3.609, 6.91], [10.38, 1.346, 3.083], [11.263, 1.175, 11.444], [7.025, 8.291, 4.671], [11.534, 12.31, 3.445], [3.141, 11.389, 6.983], [3.489, 7.029, 6.114], [9.934, 10.195, 2.394], [5.927, 13.464, 4.869], [10.194, 11.683, 8.913], [1.912, 3.657, 2.77], [3.31, 12.155, 4.022], [8.653, 2.763, 6.113], [5.378, 9.021, 7.15], [10.062, 7.016, 1.685], [8.904, 8.972, 7.79], [12.593, 3.355, 8.648], [11.792, 6.507, 10.588], [1.706, 14.371, 4.121], [8.702, 11.979, 13.128], [3.712, 1.792, 3.564], [11.855, 14.036, 8.991], [6.317, 3.772, 3.08], [3.524, 9.61, 9.342]]}}, "structure_relaxed_by_dft": {"cubic_cell_side_angstrom": 14.511, "positions_angstrom": {"S": [[12.158, 0.837, 3.839], [10.456, 4.783, 0.671], [8.125, 2.808, 13.306], [2.319, 9.738, 14.491], [1.23, 14.182, 7.708], [5.874, 9.712, 3.056], [1.094, 5.896, 5.394], [0.984, 12.143, 7.564], [11.628, 5.415, 13.661], [14.157, 5.57, 8.737], [6.349, 2.911, 5.119], [3.024, 13.158, 11.211], [2.811, 5.472, 10.498], [7.204, 6.236, 14.274], [0.438, 0.992, 12.492], [10.363, 6.649, 12.521], [7.891, 8.5, 11.521], [5.837, 0.019, 13.593], [10.936, 2.005, 8.113], [10.949, 4.542, 9.756], [10.27, 6.004, 5.608], [12.128, 5.642, 6.335], [1.842, 2.568, 0.643], [1.044, 7.687, 2.706], [8.077, 0.093, 8.665], [11.659, 2.082, 13.088], [8.84, 5.201, 6.839], [11.41, 13.322, 12.59], [13.636, 8.076, 0.09], [6.748, 11.5, 3.158], [1.676, 8.152, 8.275], [2.132, 13.433, 0.397], [6.428, 5.226, 11.29], [5.651, 11.094, 10.612], [6.377, 0.083, 11.584], [14.015, 4.731, 1.436], [6.606, 10.734, 13.98], [14.498, 11.962, 12.992], [9.936, 0.015, 0.894], [0.294, 0.191, 9.484], [4.834, 8.202, 12.568], [6.349, 0.905, 7.969], [0.024, 11.005, 1.887], [9.179, 10.165, 6.095], [5.057, 3.478, 14.134], [12.23, 6.934, 3.196], [4.883, 14.057, 8.525], [0.233, 4.281, 12.517], [12.149, 8.954, 7.756], [0.661, 7.663, 11.487], [12.585, 9.452, 5.894], [6.875, 1.448, 1.881], [13.404, 14.456, 0.816], [12.803, 4.105, 5.075], [2.446, 5.99, 14.155], [3.322, 1.853, 10.729]], "Si": [[1.813, 0.373, 10.989], [1.596, 5.895, 12.209], [11.644, 0.269, 14.16], [6.744, 4.414, 13.242], [6.614, 7.039, 12.382], [0.66, 9.102, 1.183], [6.252, 9.765, 12.133], [4.495, 0.071, 10.567], [13.814, 6.811, 1.788], [1.217, 11.539, 0.178], [6.502, 1.902, 14.388], [1.218, 6.64, 9.664], [0.324, 13.894, 13.838], [1.04, 4.377, 14.483]], "Te": [[10.537, 10.367, 14.506], [8.302, 12.403, 7.385], [14.02, 2.441, 6.322], [4.803, 6.384, 3.856], [13.003, 11.897, 5.565], [8.83, 13.967, 4.869], [1.963, 3.887, 6.249], [10.179, 1.564, 2.827], [10.903, 0.71, 11.116], [6.834, 8.073, 4.733], [11.037, 12.598, 3.605], [3.211, 11.02, 7.23], [3.184, 7.073, 6.384], [9.932, 10.123, 2.657], [5.525, 12.834, 4.859], [10.735, 12.557, 9.034], [1.81, 3.11, 3.122], [3.083, 11.702, 4.003], [8.591, 2.929, 5.991], [5.511, 8.836, 7.363], [10.163, 6.84, 1.929], [9.608, 8.931, 8.035], [12.913, 3.208, 9.226], [11.784, 6.656, 10.602], [1.556, 14.007, 4.082], [8.616, 11.971, 13.365], [3.698, 1.182, 3.581], [11.8, 14.404, 7.294], [6.099, 3.814, 2.891], [3.792, 9.662, 9.672]]}}, "run_times": ["melt and quench on a learned NEP in LAMMPS, and an anneal on PET-MAD-S 1.6, 6 runs (100 atoms): 1,038 to 1,184 s each on 4 vCPUs (AMD EPYC).", "r²SCAN+rVV10 relaxation in VASP, 6 runs (100 atoms): 791 to 3,149 s each on 16 vCPUs (AMD EPYC).", "r²SCAN response to a field in VASP, with no result, 3 runs: 121 to 170 s each on 16 vCPUs (AMD EPYC).", "r²SCAN+rVV10 elastic constants in VASP, 4 runs (100 atoms): 1,058 to 1,945 s each on 16 vCPUs (AMD EPYC).", "HSE06 levels in VASP, 4 runs (100 atoms): 182 to 320 s each on 16 vCPUs (AMD EPYC).", "r²SCAN optical spectrum in VASP, 4 runs (100 atoms): 502 to 1,060 s each on 16 vCPUs (AMD EPYC).", "r²SCAN response to a field in VASP (100 atoms): 5,532 s on 16 vCPUs (AMD EPYC).", "r²SCAN+rVV10 force constants in VASP (100 atoms): 1,049 s on 16 vCPUs (AMD EPYC).", "r²SCAN+rVV10 elastic constants in VASP, with no result, 2 runs: 477 to 1,541 s each on 16 vCPUs (AMD EPYC)."]}